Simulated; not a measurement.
{"fragment": "H2O", "formula": "H2O", "face": "Al₃Ta(110)", "about": "Part of a network of reactions for the thermal atomic layer deposition of Al3Ta on itself. The slab was cut from the crystal at rev-vdW-DF2's lattice (a = 3.846, c = 8.550 Å), and is 8.1 Å thick, with its lowest 57% of atoms held and Al outermost. In rev-vdW-DF2 it had the lowest surface energy of 23 endings of 9 low-index faces that aren't polar, each in its smallest cell, at chemical potentials midway between those of the film's equilibria with its two neighbouring solids. In rev-vdW-DF2's tests of this slab with Cl, CO and an adatom, a finer k-mesh than the energies' moved an energy of adsorption by up to 0.01 eV (0.7%), a wider cell (where the site was the same) by 0.01 eV (0.6%), and more held layers by 0.04 eV (2.3%), where the percentages are of those energies' mean size.", "method": "Plane-wave PAW DFT. rev-vdW-DF2 made the structures and vibrations, from starts that learned potentials proposed, and r²SCAN+rVV10, optB88-vdW and RPBE are single points on those structures. optB88-vdW is close kin to rev-vdW-DF2, so their agreement shows little, and RPBE has no dispersion, so it binds large fragments too weakly. A star marks what is adsorbed. Each fragment is alone in its cell on a clean face, where a film that grows is crowded and rough. Energies are electronic, with no zero-point energy unless they say so. The slab is Al66Ta18, with its lowest 48 atoms held, in a cell of 1.40 nm² by 25 Å, with a dipole correction. Its k-mesh is 2×2 shifted for structures and 3×3 for energies, which are extrapolated from a Gaussian smearing of 0.2 eV. Each energy had a search for lower electronic states. rev-vdW-DF2's also tested for a magnet, and the other methods have spin only where it found one. Free molecules and solids were relaxed in rev-vdW-DF2 too, in cells and meshes of their own, and each method has one cutoff for them and the slab. Atoms count as bonded within 1.22 times the sum of their covalent radii plus 0.1 Å, and hollows of different stacking aren't told apart. Wavenumbers are with the slab held still, so by the reduced mass the stretch of a bond to one of its atoms is too low, by up to about half where that atom is much the lighter.", "search": "The learned potential PET-MAD relaxed 32 starts, which were made by docking it at random sites. It then tried 16 changes to the lowest. Another learned potential relaxed 96 more starts. DFT relaxed 2 of the proposed structures.", "known_errors": ["Against 9 binding energies of H, O and small molecules on Ru, Rh and Ir, derived from measurements, the mean absolute error was 0.33 eV (29% of the mean size) in rev-vdW-DF2, 0.49 (43%) in r²SCAN+rVV10, 0.33 (29%) in optB88-vdW and 0.29 (25%) in RPBE. In rev-vdW-DF2, all of them were too strong. RPBE's error is mostly that of NH₃ and two alkanes, which it binds too weakly or not at all. In rev-vdW-DF2, 7 differences between them of over 0.2 eV (0.61 on average) were 25% off, and 100% had the right sign. So rev-vdW-DF2 missed our pass mark (0.2 eV and 25%, with differences under 50% off and 85% right in sign). Trends between faces are barely tested. No measured case had a halogen, a precursor or a large ligand, or was on Mo or a compound.", "A random 75 early fragments were searched again, about three times as hard and from another seed. In rev-vdW-DF2 that found a state over 0.1 eV lower (3% of a mean formation energy) in 6 of them, by at most 0.8 eV. The larger ones among them had had about 50 to 65 starts on PET-MAD, where later ones have 112."], "adsorption_energy_eV": {"reaction": "H2O(g) → H2O*", "rev-vdW-DF2": -0.55, "r²SCAN+rVV10": -0.64, "optB88-vdW": -0.55, "RPBE": -0.26, "range": "0.38 eV, 76% of their mean size (0.09 eV without RPBE)", "signs": "agree"}, "desorption": {"about": "Whole, by detailed balance with an ideal gas, assuming that every collision sticks with no barrier, on 15 sites a nm². It may react sooner. The adsorbate's atoms vibrate harmonically on a rigid slab, with imaginary modes and those under 50 cm⁻¹ raised to that, which understates the entropy of what is loosely bound.", "°C": [200, 300, 400], "rev-vdW-DF2_zero_point_change_on_adsorbing_eV": 0.07, "free_energy_of_adsorption_at_10_Pa_eV": {"rev-vdW-DF2": [0.53, 0.74, 0.95], "r²SCAN+rVV10": [0.44, 0.65, 0.86], "optB88-vdW": [0.53, 0.74, 0.95], "RPBE": [0.82, 1.03, 1.24]}, "log10_rate_constant_per_s": {"rev-vdW-DF2": [9.9, 10.7, 11.3], "r²SCAN+rVV10": [8.9, 10.0, 10.6], "optB88-vdW": [9.9, 10.7, 11.3], "RPBE": [13.0, 13.3, 13.5], "range": [4.1, 3.3, 2.9], "range_without_RPBE": [1.0, 0.7, 0.7]}}, "in_rev-vdW-DF2": {"bonded": "O to 1 Al", "bonds_to_the_slab_Å": {"O1–Al(s)": [2.07]}, "own_bonds_Å": {"O1–H2": 0.98, "O1–H3": 0.98}, "bader_charge_e": -0.11, "bader_charges_e": {"O1": -1.25, "H2": 0.57, "H3": 0.57}, "work_function_eV": {"clean": 4.01, "with_it": 3.61}, "largest_move_of_a_slab_atom_Å": 0.08, "wavenumbers_cm-1": "58 102 201 234 468 587 1531 3453 3581", "structure_Å": "O1 0.00 0.00 2.11; H2 0.88 -0.08 2.54; H3 -0.42 -0.89 2.12; Al(s) 0.09 0.42 0.08"}, "run_times": ["a search for a fragment's poses with the learned potential PET-MAD (87 atoms): 173 s on 16 vCPUs (AMD EPYC).", "relaxations with a learned potential, and not DFT (87 atoms): 16 s on one shared H100.", "rev-vdW-DF2 relaxation of a slab, 3 runs (84 to 87 atoms): 35 to 148 s each on 16 vCPUs (AMD EPYC).", "rev-vdW-DF2 single point on a slab, with a search for lower electronic states, 3 runs (84 to 87 atoms): 18 to 240 s each on 16 vCPUs (AMD EPYC).", "r²SCAN+rVV10 single point on a slab, with a search for lower electronic states, 2 runs (84 to 87 atoms): 126 to 377 s each on 16 vCPUs (AMD EPYC, Intel Xeon).", "optB88-vdW single point on a slab, with a search for lower electronic states, 2 runs (84 to 87 atoms): 29 to 58 s each on 16 vCPUs (AMD EPYC).", "RPBE single point on a slab, with a search for lower electronic states, 2 runs (84 to 87 atoms): 28 to 100 s each on 16 vCPUs (AMD EPYC, Intel Xeon).", "rev-vdW-DF2 force constants of an adsorbate by finite differences in the DFT code (87 atoms): 1,110 s on 16 vCPUs (Intel Xeon)."]}